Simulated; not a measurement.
{"material": "amorphous Ta₀.₅Y₀.₅O₁.₄₅N₀.₃₆ on 4H-SiC", "family": "amorphous insulators on GaN and silicon carbide", "design": {"channel": "4H-SiC", "host": "Ta", "guest": "Y", "share": 0.5, "nitrogen": 0.2}, "what": "one cell of amorphous Ta₀.₅Y₀.₅O₁.₄₅N₀.₃₆", "formula": "Ta17Y17N12O50", "method": "Quenched from the melt with the learned potential PET-MAD, which also gave the vibrations, and relaxed with its cell in r²SCAN (our DFT code). The gap with vibrations is from one snapshot, so its difference from the gap at rest is noisy. A gap is at Γ. It passes over one filled level for every 20 anions, and up to as many empty ones that are spread over fewer than ten atoms. The optical permittivity is from r²SCAN in VASP.", "check_against_measurements": {"summary": "Barriers for holes were compared with 18 photoemission values from three groups, mostly of simple oxides on GaN. A change of insulator within one group's values was 0.63 eV off, against 1.03 eV for predicting no change, but among the metal oxides alone it was hardly better than predicting no change. Barriers for electrons failed the same check (1.6 eV off, no better than no change), and oxynitrides, the interface's own dipole and the other properties are unchecked.", "properties": {"barrier for holes": {"bar": "missed, with an error in a change of 0.63 eV, where 0.5 was allowed and predicting no change gives 1.03", "least_change_taken_as_resolved": "0.65 eV"}}, "failed": {"barrier for electrons": "an error in a change of 1.63 eV, against a bar of 0.50 and 1.60 for predicting no change"}}, "known_limit": "Against 12 measured cases on GaN and SiC, ten of this method's conduction edges were within about 0.8 eV, as often high as low. MgO's was about 3 eV too low, and that of an oxide of Al and Ti 1.5 eV too high. So a change in the barrier for electrons between insulators was no better than predicting none.", "caveats": ["By our own rule, a cell is partly crystallised if its cations' strongest Bragg peak is over half a perfect crystal's. Glassy ones have 0.15 to 0.4 of it, and some lie between.", "The hybrid's gaps of these glasses can miss those of real films by about 2 eV either way. Silica's is 9.9 eV against a measured 8.9 (Afanas'ev and Stesmans, 2000), and MgO's barriers on GaN are 2.3 eV for holes and 0.1 for electrons, against a measured 1.2 and 2.8 (Supardan and colleagues, 2019)."], "quench_ps": 13.8, "partly_crystallised": false, "density_g_cm3": 6.31, "optical_permittivity_zz": 4.199, "gap_ev": {"r2scan": 3.815, "hse06": 4.7, "dielectric_dependent_pbe0": 5.357, "dielectric_dependent_pbe0_with_vibrations": 5.214}, "cations": {"Ta": {"anions_around": 5.118, "median_bond_angstrom": 1.95}, "Y": {"anions_around": 6.647, "median_bond_angstrom": 2.32}}, "largest_force_left_ev_angstrom": 0.048, "structure_from_learned_potential": {"lattice_angstrom": [[11.344, 0.0, 0.0], [0.0, 11.344, 0.0], [0.0, 0.0, 11.344]], "sites_fractional": [["Ta", 0.2201, 0.2343, 0.9809], ["O", 0.2975, 0.8598, 0.1775], ["N", 0.6807, 0.8293, 0.4768], ["O", 0.7816, 0.6297, 0.3928], ["Ta", 0.4145, 0.7357, 0.1822], ["Y", 0.3592, 0.6251, 0.4972], ["Y", 0.876, 0.2044, 0.622], ["Y", 0.8663, 0.7566, 0.5526], ["O", 0.3222, 0.6575, 0.3022], ["O", 0.1509, 0.3341, 0.1438], ["N", 0.3105, 0.4523, 0.6468], ["Y", 0.9222, 0.6604, 0.239], ["N", 0.6122, 0.4505, 0.6877], ["O", 0.7497, 0.0715, 0.1637], ["N", 0.6929, 0.9442, 0.9335], ["Y", 0.3909, 0.1123, 0.7251], ["Y", 0.3423, 0.9684, 0.0214], ["O", 0.5721, 0.0663, 0.4229], ["Ta", 0.8392, 0.9624, 0.8402], ["O", 0.378, 0.4299, 0.1853], ["O", 0.9397, 0.3485, 0.7568], ["O", 0.9902, 0.8496, 0.1577], ["O", 0.0259, 0.5014, 0.3253], ["O", 0.686, 0.1791, 0.593], ["Y", 0.8842, 0.9612, 0.2779], ["Ta", 0.6302, 0.5896, 0.7841], ["O", 0.1235, 0.3302, 0.8799], ["O", 0.5465, 0.5861, 0.4563], ["Y", 0.0698, 0.7524, 0.9962], ["Ta", 0.6443, 0.738, 0.3343], ["Ta", 0.5663, 0.2226, 0.4785], ["O", 0.4578, 0.9772, 0.86], ["O", 0.9561, 0.8006, 0.3825], ["O", 0.9748, 0.5695, 0.5902], ["Ta", 0.641, 0.9509, 0.1038], ["Ta", 0.8129, 0.496, 0.0274], ["O", 0.1853, 0.2241, 0.3562], ["Ta", 0.4574, 0.3913, 0.7255], ["O", 0.5571, 0.6187, 0.207], ["N", 0.75, 0.9224, 0.6997], ["Ta", 0.1498, 0.0838, 0.4635], ["O", 0.1661, 0.6863, 0.4715], ["O", 0.9288, 0.6097, 0.0287], ["O", 0.3703, 0.635, 0.0497], ["O", 0.4929, 0.8061, 0.3247], ["Y", 0.1074, 0.4687, 0.7371], ["Y", 0.2077, 0.5063, 0.2311], ["O", 0.2537, 0.1259, 0.1217], ["O", 0.2382, 0.8339, 0.9363], ["N", 0.8941, 0.122, 0.82], ["O", 0.9471, 0.856, 0.8892], ["O", 0.3042, 0.7436, 0.66], ["Y", 0.1467, 0.8228, 0.2935], ["O", 0.5119, 0.0611, 0.1194], ["Y", 0.7625, 0.2702, 0.1894], ["Ta", 0.0947, 0.1899, 0.2091], ["O", 0.7461, 0.641, 0.6755], ["N", 0.1184, 0.361, 0.5511], ["O", 0.0213, 0.1015, 0.5541], ["O", 0.1132, 0.6632, 0.1774], ["N", 0.6779, 0.5472, 0.9382], ["O", 0.5076, 0.8396, 0.0724], ["O", 0.4633, 0.2605, 0.8207], ["O", 0.1508, 0.6105, 0.8533], ["O", 0.3121, 0.4583, 0.4073], ["Y", 0.7142, 0.5007, 0.524], ["N", 0.7213, 0.8336, 0.2145], ["Ta", 0.1665, 0.8035, 0.5835], ["Ta", 0.2906, 0.3326, 0.5168], ["Ta", 0.587, 0.9032, 0.7902], ["N", 0.449, 0.2716, 0.5922], ["Ta", 0.9549, 0.2564, 0.8993], ["O", 0.0861, 0.0304, 0.2993], ["O", 0.3589, 0.3138, 0.0036], ["O", 0.2624, 0.157, 0.5692], ["Y", 0.5109, 0.457, 0.3123], ["O", 0.7892, 0.4857, 0.1867], ["O", 0.4324, 0.2643, 0.3687], ["Y", 0.4877, 0.4767, 0.0336], ["O", 0.6532, 0.3444, 0.4003], ["O", 0.8205, 0.0325, 0.461], ["N", 0.2113, 0.9278, 0.4814], ["O", 0.5851, 0.3357, 0.1514], ["O", 0.2635, 0.1128, 0.8794], ["N", 0.845, 0.3288, 0.0043], ["Ta", 0.6814, 0.9827, 0.5344], ["O", 0.9403, 0.2121, 0.2521], ["O", 0.54, 0.7435, 0.7862], ["Ta", 0.9999, 0.4503, 0.4799], ["O", 0.8611, 0.362, 0.5018], ["O", 0.5336, 0.9892, 0.652], ["Y", 0.423, 0.2258, 0.1793], ["O", 0.0502, 0.1701, 0.0288], ["O", 0.0199, 0.8237, 0.6494], ["Y", 0.3224, 0.6876, 0.8542], ["O", 0.4557, 0.5291, 0.8407]]}, "structure_after_r2scan": {"lattice_angstrom": [[11.578, 0.18, 0.164], [0.18, 11.207, 0.057], [0.164, 0.057, 11.271]], "sites_fractional": [["Ta", 0.2208, 0.2495, 0.9796], ["O", 0.2969, 0.8622, 0.1775], ["N", 0.6766, 0.8263, 0.4866], ["O", 0.7852, 0.6305, 0.3936], ["Ta", 0.4165, 0.7326, 0.1739], ["Y", 0.3796, 0.6705, 0.4676], ["Y", 0.8758, 0.2012, 0.6285], ["Y", 0.8692, 0.7571, 0.5538], ["O", 0.3116, 0.6561, 0.2912], ["O", 0.1442, 0.3385, 0.1354], ["N", 0.3006, 0.4139, 0.6978], ["Y", 0.9188, 0.6616, 0.2339], ["N", 0.6115, 0.4421, 0.686], ["O", 0.7453, 0.0715, 0.1655], ["N", 0.6899, 0.9434, 0.9381], ["Y", 0.3899, 0.1076, 0.7224], ["Y", 0.3356, 0.9703, 0.0206], ["O", 0.58, 0.0607, 0.4274], ["Ta", 0.8361, 0.9577, 0.8439], ["O", 0.3707, 0.4258, 0.1927], ["O", 0.9403, 0.3425, 0.7559], ["O", 0.9872, 0.8495, 0.1531], ["O", 0.0203, 0.5054, 0.3262], ["O", 0.6929, 0.1741, 0.5857], ["Y", 0.884, 0.9622, 0.2748], ["Ta", 0.6283, 0.5834, 0.7817], ["O", 0.1087, 0.3382, 0.8891], ["O", 0.5609, 0.5908, 0.4439], ["Y", 0.0714, 0.7493, 0.9906], ["Ta", 0.6467, 0.7377, 0.352], ["Ta", 0.5686, 0.2209, 0.4754], ["O", 0.4526, 0.9722, 0.8622], ["O", 0.955, 0.7961, 0.3775], ["O", 0.9718, 0.5763, 0.595], ["Ta", 0.6391, 0.9524, 0.1102], ["Ta", 0.8108, 0.4975, 0.0258], ["O", 0.1832, 0.2238, 0.3385], ["Ta", 0.4672, 0.3732, 0.7424], ["O", 0.5413, 0.6062, 0.1902], ["N", 0.7523, 0.9212, 0.704], ["Ta", 0.1561, 0.0934, 0.4557], ["O", 0.1676, 0.6884, 0.4681], ["O", 0.9261, 0.6084, 0.0257], ["O", 0.3663, 0.6432, 0.0416], ["O", 0.4838, 0.7863, 0.3367], ["Y", 0.1036, 0.4711, 0.742], ["Y", 0.2011, 0.5027, 0.2373], ["O", 0.2562, 0.1345, 0.1129], ["O", 0.2354, 0.8384, 0.9322], ["N", 0.893, 0.1168, 0.824], ["O", 0.9402, 0.845, 0.8892], ["O", 0.3071, 0.7496, 0.6511], ["Y", 0.1428, 0.8198, 0.2884], ["O", 0.5089, 0.0603, 0.126], ["Y", 0.7542, 0.2728, 0.192], ["Ta", 0.085, 0.1893, 0.2014], ["O", 0.7421, 0.6349, 0.6703], ["N", 0.1258, 0.3774, 0.5469], ["O", 0.027, 0.1185, 0.5451], ["O", 0.1105, 0.6589, 0.1708], ["N", 0.677, 0.5431, 0.936], ["O", 0.5094, 0.8402, 0.0765], ["O", 0.4899, 0.2344, 0.8253], ["O", 0.1528, 0.6193, 0.8459], ["O", 0.3461, 0.4726, 0.4444], ["Y", 0.7143, 0.4945, 0.5224], ["N", 0.7146, 0.8324, 0.2211], ["Ta", 0.1646, 0.8053, 0.5807], ["Ta", 0.2946, 0.3454, 0.5447], ["Ta", 0.5878, 0.9028, 0.7988], ["N", 0.457, 0.2701, 0.5973], ["Ta", 0.9534, 0.252, 0.9018], ["O", 0.0832, 0.0316, 0.2923], ["O", 0.3543, 0.332, 0.989], ["O", 0.266, 0.1626, 0.5616], ["Y", 0.5084, 0.4525, 0.313], ["O", 0.7796, 0.4886, 0.1853], ["O", 0.4481, 0.2575, 0.3625], ["Y", 0.4873, 0.4821, 0.0363], ["O", 0.6584, 0.3415, 0.3948], ["O", 0.8312, 0.0125, 0.4684], ["N", 0.2084, 0.9286, 0.4732], ["O", 0.5792, 0.3346, 0.1471], ["O", 0.2644, 0.1265, 0.8739], ["N", 0.8428, 0.3275, 0.0063], ["Ta", 0.6883, 0.9851, 0.5416], ["O", 0.9334, 0.2155, 0.2501], ["O", 0.5422, 0.7433, 0.789], ["Ta", 0.9982, 0.4573, 0.4837], ["O", 0.8676, 0.3631, 0.5075], ["O", 0.5405, 0.9889, 0.6577], ["Y", 0.4171, 0.2274, 0.1782], ["O", 0.0511, 0.1647, 0.0277], ["O", 0.0176, 0.828, 0.6445], ["Y", 0.3223, 0.6898, 0.8459], ["O", 0.4605, 0.5276, 0.8392]]}, "run_times": ["r²SCAN and HSE06 on the channel's crystal in our DFT code (8 atoms): 8 s on 16 vCPUs (Intel Xeon).", "melt, quench and vibrations of the glass with PET-MAD, 6 runs (96 atoms): 1,763 to 1,909 s each on 4 vCPUs (AMD EPYC).", "r²SCAN relaxation of the glass in our DFT code, 6 runs (96 atoms): 224 to 986 s each on 16 vCPUs (Intel Xeon).", "levels of the glass in our DFT code, once with HSE06 and twice with dielectric-dependent PBE0, 6 runs (96 atoms): 315 to 488 s each on 16 vCPUs (Intel Xeon).", "melt and quench of the insulator on the channel with PET-MAD, 10 runs (269 atoms): 802 to 1,471 s each on 16 vCPUs (AMD EPYC, Intel Xeon).", "r²SCAN relaxation of the stack in our DFT code, 10 runs (365 atoms): 210 to 545 s each on 16 vCPUs (Intel Xeon)."]}